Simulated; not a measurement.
{"formula": "Pb3Po2Br2", "space_group": "C2/m", "property": "relaxed structure and formation energy", "method": {"name": "r²SCAN+rVV10", "program": "dft", "known_error": "On compounds with a large volume per atom in our tests, it missed measured formation enthalpies by 0.06 eV per atom and volumes by 1.7% on average."}, "notes": ["A learned potential took the relaxation's first steps, and DFT finished it. No distortion of lower symmetry was looked for, except any that an order of spins or orbitals brings, so the crystal may be unstable against one.", "The hull is built from a list of measured and predicted phases of these elements, in the same method. Most of those were relaxed by a learned potential and then loosely by DFT, which in a few left the potential's cell as it was.", "Without spin–orbit coupling, which lowers free atoms of Tl, Pb, Bi and Po, the cohesive energy is too high.", "The density takes Po's mass number as 209.", "A label such as Pb1 counts that element's sites, in the structure's order.", "Our list of phases has no other structure of this formula, so none was compared.", "Nearly all the compounds of Po from which the hull is built are copies of like elements' compounds, so a missing competing phase is likelier than usual.", "Polonium has no stable isotope, so this crystal is radioactive.", "Without spin–orbit coupling, the gap in r²SCAN+rVV10 of a compound of Pb, Bi or Po can be far wider than the real one, as it is in PbTe and Bi₂Te₃.", "With spin–orbit coupling a gap in r²SCAN+rVV10 is usually too narrow, so it needn't be nearer the real one than the gap without."], "structure": {"cell": {"a": 15.042, "b": 4.621, "c": 7.555, "beta": 101.52}, "sites": [["Pb", "2a", 0, 0, 0], ["Pb", "4i", 0.2599, 0, 0.7729], ["Po", "4i", 0.3831, 0, 0.1674], ["Br", "4i", 0.126, 0, 0.3649]], "relaxed_in": "r²SCAN+rVV10", "before_relaxation": {"source": "a guess, made by putting other elements into another crystal's structure, with its cell estimated from like compounds, by learned potentials and a fit to DFT's volumes", "space_group": "C2/m", "cell": {"a": 15.478, "b": 4.675, "c": 7.917, "beta": 105.96}, "sites": [["Pb", "2a", 0, 0, 0], ["Pb", "4i", 0.2491, 0, 0.7702], ["Po", "4i", 0.3846, 0, 0.1548], ["Br", "4i", 0.1397, 0, 0.352]]}}, "values": {"formation_energy_eV_per_atom": -0.596, "energy_above_hull_meV_per_atom": 47, "cohesive_energy_eV_per_atom": 3.05, "band_gap_eV": 0.95, "gap_is_direct": false, "least_direct_gap_eV": 1.03, "density_g_per_cm3": 7.74, "volume_Å3_per_atom": 36.75, "magnetic_order": "none", "formation_energy_with_spin_orbit_eV_per_atom": -0.494, "band_gap_with_spin_orbit_eV": 0.0, "states_at_fermi_level_with_spin_orbit_per_eV_per_atom": null, "dimensions_of_bonding": 3, "is_polar": false, "nearest_neighbours_Å": {"Pb–Br": 3.02, "Pb–Po": 3.18}, "neighbours": {"Pb1": "2 Br at 3.02 Å and 4 Po at 3.30 Å", "Pb2": "3 Br (2 at 3.17 and 1 at 3.33 Å) and 3 Po (1 at 3.18 and 2 at 3.25 Å)", "Po": "5 Pb (1 at 3.18, 2 at 3.25 and 2 at 3.30 Å)", "Br": "4 Pb (1 at 3.02, 2 at 3.17 and 1 at 3.33 Å)"}, "lowest_mixture_of_other_formulas": [{"formula": "PbPo", "space_group": "Fm-3m", "share_of_atoms": 0.571, "formation_energy_eV_per_atom": -0.334}, {"formula": "PbBr2", "space_group": "Pnma", "share_of_atoms": 0.429, "formation_energy_eV_per_atom": -1.055, "structure_is_from": "the Materials Project"}], "energy_above_that_mixture_meV_per_atom": 47}, "notes_on_the_results": {"notes": ["The values with spin–orbit coupling rest on a further run, with no atom moved. All the others leave it out. In our tests on four compounds of Pb, formation energies lay 0.12 eV per atom below measured enthalpies on average without the coupling, and 0.03 below with it. Its states at the Fermi level have no value with spin–orbit coupling, since the mesh of k-points doesn't resolve so few.", "Through its 2 Br, Pb1 shares corners with 6 Pb (Pb–Br–Pb 89 to 178°). Through its 3 Br, Pb2 shares edges with 2 Pb, and corners with 5 Pb (Pb–Br–Pb 89 to 178°). That count leaves out Po.", "The formation energy is relative to fcc Pb, simple cubic Po and solid Br₂.", "No moments survive from a start with parallel spins.", "The band gap is indirect, from the zone-boundary point k = (1, 0, −0.5) to a point near k = (0.88, 0, 0.18). At their nearest, the two edges' k-points lie 0.28 Å⁻¹ apart. The least direct gap lies at a point near k = (0.9, 0, 0.24). Here k is in the reciprocal axes of the conventional cell.", "With spin–orbit coupling any gap is at most 0.03 eV."]}, "run_times": {"relaxation_and_ground_state": ["The learned potential PET-MAD, first guess at the structure, which DFT may not use (7 atoms): 10 s on 4 vCPUs (Intel Xeon).", "r²SCAN+rVV10 single point, 2 runs (7 atoms): 21 s (60 k-points) and 57 s (36 k-points, spin-polarised) on 4 vCPUs (Intel Xeon).", "r²SCAN+rVV10 relaxation, unconverged (7 atoms, 36 k-points, 30 steps): 9.4 min on 4 vCPUs (Intel Xeon).", "r²SCAN+rVV10 relaxation, unconverged (7 atoms, 162 k-points, 30 steps): 5.5 min on 16 vCPUs (Intel Xeon).", "r²SCAN+rVV10 relaxation (7 atoms, 36 k-points, 15 steps): 4.6 min on 4 vCPUs (Intel Xeon).", "r²SCAN+rVV10 relaxation (7 atoms, 162 k-points, 7 steps): 68 s on 16 vCPUs (Intel Xeon).", "r²SCAN+rVV10 single point with band energies (7 atoms, 96 k-points, bands at 142 k-points): 19 s on 16 vCPUs (Intel Xeon).", "r²SCAN+rVV10 single point with band energies, 3 runs (7 atoms, 96 k-points): from 37 s (bands at 22 k-points) to 48 s (bands at 11 k-points) on 4 vCPUs (Intel Xeon), summing to 2.1 min.", "r²SCAN+rVV10+SOC single point with band energies (7 atoms, 60 k-points, bands at 13 k-points): 42 s on 16 vCPUs (Intel Xeon).", "r²SCAN+rVV10+SOC single point with density of states (7 atoms, 80 k-points, 640-point k-mesh for the density of states): 2.3 min on 16 vCPUs (Intel Xeon).", "Together these used 3.8 vCPU-hours."]}}